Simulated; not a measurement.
{"formula": "Cs3Ce3PaSe8", "space_group": "R-3m", "property": "band gap", "method": {"name": "HSE06, without phonons or spin–orbit coupling", "program": "dft", "known_error": "We have no test on such magnets, and in our tests on four magnetic dioxides of actinides HSE06 missed the measured gap by 0.3 eV on average."}, "notes": ["HSE06 with spin–orbit coupling isn't set up here for magnets.", "Spin–orbit coupling, which is left out, splits a partly filled f shell, and may change this gap markedly.", "The remaining notes are on the crystal's structure and ground state.", "Few compounds of Pa have been made, so a missing competing phase is likelier than usual.", "r²SCAN leaves the 4f electron of trivalent Ce at the Fermi level, which can make an insulator a metal. A partly filled 4f shell has several states in r²SCAN, and a calculation can end in one that is up to 0.1 eV per atom above the lowest.", "A partly filled 5f shell has several states in r²SCAN, and a calculation can end in one that is up to 0.1 eV per atom above the lowest, with another gap and another ranking of the magnetic orders.", "r²SCAN puts the filled 5f levels of protactinium too high and the empty ones too low, so the real gap may be much wider than r²SCAN's.", "r²SCAN+rVV10 can choose the wrong magnetic order, or give one to a crystal that really has none."], "caution": "The crystal's structure or ground state is in some doubt; see the notes after the results.", "structure": {"cell": {"a": 8.696, "c": 25.26}, "sites": [["Cs", "9d", 0.5, 0, 0.5], ["Ce", "9e", 0.5, 0, 0], ["Pa", "3a", 0, 0, 0], ["Se", "6c", 0, 0, 0.27], ["Se", "18h", 0.1608, 0.8392, 0.0619]], "relaxed_in": "r²SCAN+rVV10", "starting_structure": "a calculated one from the Alexandria database"}, "values": {"band_gap_eV": 1.95, "gap_type": "direct", "valence_top_at": "Γ", "conduction_bottom_at": "Γ", "least_direct_gap_eV": 1.95, "band_gap_with_spin_orbit_eV": null}, "ground_state": {"method": "r²SCAN+rVV10", "program": "dft", "energy_above_hull_meV_per_atom": 11, "band_gap_eV": 0.72, "magnetic_order": "ferrimagnetic", "kind_of_order_is_decided_in_this_method": false}, "notes_on_the_results": {"notes": ["Both edges belong to the minority spin.", "The moments change markedly in HSE06: one on Ce is 0.99 μB and has turned over, against 1.01 μB in r²SCAN+rVV10.", "The remaining notes are on the crystal's structure and ground state.", "The ground state's moments on protactinium are the spins alone, without the orbital moments that spin–orbit coupling brings. The real moments on protactinium, and their order, may be quite different, or they may vanish.", "The magnetic order is undecided, since the lowest states are too close to rank with confidence."]}, "run_times": {"this_property": ["HSE06 single point with band energies (15 atoms, 16 k-points, bands at 3 k-points, spin-polarised): 5.8 min on 16 vCPUs (Intel Xeon).", "HSE06 single point with band energies (15 atoms, 16 k-points, bands at 3 k-points, spin-polarised): 4.2 min on 32 vCPUs (Intel Xeon).", "PBEsol+U single point, 2 runs (15 atoms, 9 k-points, spin-polarised): 41 s to 10 min each on 4 vCPUs (Intel Xeon).", "PBEsol+U search for the lowest filling of the orbitals (15 atoms, 9 k-points, spin-polarised, light settings): 3.2 min on 4 vCPUs (Intel Xeon).", "Together these used 4.7 vCPU-hours."]}}